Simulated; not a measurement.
{"step": "Cu(cod)* → Cu* + cod*", "abbreviations": {"cod": "1,5-cyclooctadiene, C8H12"}, "face": "θ-CuAl₂(001)", "about": "Part of a network of reactions for the thermal atomic layer deposition of CuAl2 on itself. The slab was cut from the crystal at rev-vdW-DF2's lattice (a = 6.044, c = 4.870 Å), and is 7.1 Å thick, with its lowest 55% of atoms held and Al outermost. In rev-vdW-DF2 it had the lowest surface energy of 29 endings of 9 low-index faces that aren't polar, each in its smallest cell, at chemical potentials midway between those of the film's equilibria with its two neighbouring solids. In rev-vdW-DF2's tests of this slab with Cl, CO and an adatom, a finer k-mesh than the energies' moved an energy of adsorption by up to 0.07 eV (5.8%), a wider cell (where the site was the same) by 0.02 eV (1.8%), and more held layers by 0.10 eV (8.0%), where the percentages are of those energies' mean size. The film is taken to be this form of the crystal, though it may grow in another, or be amorphous.", "method": "Plane-wave PAW DFT in our DFT code. rev-vdW-DF2 made the structures and vibrations, from starts that learned potentials proposed, and r²SCAN+rVV10, optB88-vdW and RPBE are single points on those structures. optB88-vdW is close kin to rev-vdW-DF2, so their agreement shows little, and RPBE has no dispersion, so it binds large fragments too weakly. A star marks what is adsorbed. Each fragment is alone in its cell on a clean face, where a film that grows is crowded and rough. Energies are electronic, with no zero-point energy unless they say so. The slab is Al64Cu24, with its lowest 48 atoms held, in a cell of 1.46 nm² by 25 Å, with a dipole correction. Its k-mesh is 3×3 for structures and 3×3 for energies, which are extrapolated from a Gaussian smearing of 0.2 eV. Each energy had a search for lower electronic states. rev-vdW-DF2's also tested for a magnet, and the other methods have spin only where it found one. Wavenumbers are with the slab held still, so by the reduced mass the stretch of a bond to one of its atoms is too low, by up to about half where that atom is much the lighter. Reactants and products are each at their lowest found, and apart, from runs that aren't among those timed here. Atoms count as bonded within 1.22 times the sum of their covalent radii plus 0.1 Å, and hollows of different stacking aren't told apart.", "search": "The learned potential PET-MAD began 32 scans, and refined the lowest, which it also tried at 24 other places. Another learned potential climbed from 32 copies of the lowest tops. DFT tried 3 of the lowest paths, and a lower one may exist. Moves between sites and conformers are taken to be faster than the step. One calculator jumped between all these structures, which is the likely cause of any warning on its trajectory's energy.", "known_errors": ["Against 15 barriers of small molecules on Ru, Rh, Ir and NiAl, derived from measurements (three are those of functionals that match molecular beams, one of them RPBE), the mean absolute error was 0.41 eV (46% of the mean size) in rev-vdW-DF2, 0.50 (55%) in r²SCAN+rVV10, 0.35 (39%) in optB88-vdW and 0.16 (18%) in RPBE. On average rev-vdW-DF2 put the 7 from the gas 0.56 eV (77%) too low, the 5 splittings on the surface 0.29 eV (31%) too low and the 3 recombinations 0.28 eV (22%) too high. In rev-vdW-DF2, 29 differences between them of over 0.2 eV (0.87 on average) were 58% off, and 86% had the right sign. So rev-vdW-DF2 missed our pass mark (0.2 eV and 25%, with differences under 50% off and 85% right in sign). RPBE met it. Trends between faces are barely tested. No measured case had a halogen, a precursor or a large ligand, or was on Mo or a silicide.", "In all 26 whole reactions that were checked against tabulated enthalpies (of metal halides, carbonyls and RuO₄), all four methods put the way from the gaseous precursor to the film too far uphill, by a mean 1.6 to 1.9 eV a molecule (47% to 57% of the mean size). Their spread doesn't show this error, and how it's shared among the steps is unknown.", "A random 162 steps were searched again on PET-MAD alone, about three times as hard and from another seed. In rev-vdW-DF2 its top was over 0.1 eV lower (about 14% of a typical barrier) in 24, and that much higher in 11. Only 10 of the lower ones were converged saddles that lead to the products, and those were at most 0.5 eV lower.", "As a test of the program alone, VASP made r²SCAN+rVV10 single points on the same structures for 1099 steps of smaller fragments without spin. Its barriers differed from our DFT code's by a mean 0.004 eV (0.6% of their mean size), and by at most 0.03."], "outcome": "The top is a saddle that was converged on DFT's forces, with a negative curvature along its mode. DFT relaxations from its two sides gave the structures before and after it. Those could stop at 0.05 eV/Å, so either may be a shelf and no true minimum.", "top_above_the_reactants_eV": {"rev-vdW-DF2": 0.67, "r²SCAN+rVV10": 0.8, "optB88-vdW": 0.53, "RPBE": 0.58, "range": "0.27 eV, 42% of their mean size (0.27 eV without RPBE)"}, "reaction_energy_eV": {"rev-vdW-DF2": 0.14, "r²SCAN+rVV10": 0.16, "optB88-vdW": 0.04, "RPBE": -0.15, "range": "0.31 eV, 253% of their mean size (0.12 eV without RPBE)", "signs": "differ, but only by RPBE's"}, "rates": {"about": "By transition-state theory, at kT/h over the highest in free energy of the top and the two sides, with no tunnelling, diffusion or count of equivalent paths. Where two fragments meet, a constant is per site, and is to be multiplied by both coverages. The adsorbate's atoms vibrate harmonically on a rigid slab, with imaginary modes and those under 50 cm⁻¹ raised to that, which understates the entropy of what is loosely bound.", "°C": [200, 300, 400], "forward": {"rev-vdW-DF2_zero_point_change_to_the_top_eV": -0.01, "rev-vdW-DF2_prefactor_over_the_top_at_300_°C_per_s": "1.0e+13", "log10_rate_constant_per_s": {"rev-vdW-DF2": [6.0, 7.2, 8.1], "r²SCAN+rVV10": [4.6, 6.1, 7.2], "optB88-vdW": [7.4, 8.4, 9.1], "RPBE": [7.0, 8.0, 8.8], "range": [2.8, 2.3, 1.9], "range_without_RPBE": [2.8, 2.3, 1.9]}}, "backward": {"rev-vdW-DF2_zero_point_change_to_the_top_eV": -0.03, "rev-vdW-DF2_prefactor_over_the_top_at_300_°C_per_s": "1.5e+12", "log10_rate_constant_per_s": {"rev-vdW-DF2": [6.9, 7.8, 8.5], "r²SCAN+rVV10": [5.7, 6.9, 7.7], "optB88-vdW": [7.2, 8.1, 8.7], "RPBE": [4.8, 6.1, 7.0], "range": [2.4, 2.0, 1.7], "range_without_RPBE": [1.5, 1.2, 1.0]}}}, "in_rev-vdW-DF2": {"apart": {"Cu(cod)*": "Cu to 4 Al and 1 Cu; C to 1 Al (×2)", "Cu*": "Cu to 4 Al and 2 Cu", "cod*": "C to 1 Al (×2)"}, "along_the_path": {"before": {"eV_against_the_top_on_the_structures_mesh": -0.69, "parting_Cu1–C14_Å": 2.12, "bonded": "Cu to 4 Al and 1 Cu; C to 1 Al (×2)"}, "top": {"eV_against_the_top_on_the_structures_mesh": 0.0, "parting_Cu1–C14_Å": 2.88, "bonded": "Cu to 4 Al and 1 Cu; C to 1 Al (×2)"}, "after": {"eV_against_the_top_on_the_structures_mesh": -0.26, "parting_Cu1–C14_Å": 3.72, "bonded": "Cu to 5 Al and 2 Cu; C to 1 Al (×2)"}}, "at_the_top": {"bonds_to_the_slab_Å": {"Cu1–Al(s)": [2.36, 2.36, 2.62, 2.68], "Cu1–Cu(s)": [2.48], "C2–Al(s)": [2.03], "C4–Al(s)": [2.06]}, "own_bonds_Å": {"C2–C4": 1.55, "C4–C6": 1.53, "C6–C9": 1.55, "C9–C12": 1.5, "C12–C14": 1.34, "C14–C16": 1.5, "C2–C19": 1.55, "C16–C19": 1.54}, "bader_charge_e": -2.36, "bader_charges_e": {"Cu1": -0.96, "C2": -0.6, "C4": -0.58, "C6": 0.04, "C9": 0.05, "C12": -0.04, "C14": -0.07, "C16": 0.04, "C19": 0.05}, "work_function_eV": {"clean": 4.06, "with_it": 3.83}, "d_band_centre_of_the_bonded_atoms_when_clean_eV": -3.8, "largest_move_of_a_slab_atom_Å": 1.04, "wavenumbers_cm-1": "54 60 81 96 117 123 158 174 193 214 265 285 308 350 402 469 523 607 669 702 739 793 819 851 879 936 950 966 979 986 1012 1057 1072 1090 1140 1180 1201 1218 1247 1259 1261 1286 1305 1314 1343 1355 1384 1409 1425 1456 1637 2712 2741 2815 2891 2906 2912 2930 2942 2950 2977 2995 3030", "structure_Å": "Cu1 0.00 0.00 1.00; C2 -0.39 -3.88 1.97; H3 -1.01 -4.69 1.53; C4 1.05 -4.45 1.97; H5 1.03 -5.38 2.58; C6 2.18 -3.59 2.54; H7 2.48 -2.80 1.81; H8 3.08 -4.22 2.64; C9 1.93 -2.82 3.86; H10 1.37 -3.45 4.56; H11 2.92 -2.64 4.32; C12 1.28 -1.48 3.66; H13 1.97 -0.64 3.51; C14 -0.04 -1.20 3.61; H15 -0.31 -0.14 3.51; C16 -1.20 -2.14 3.78; H17 -2.05 -1.72 3.22; H18 -1.52 -2.11 4.84; C19 -1.02 -3.61 3.36; H20 -2.04 -4.05 3.35; H21 -0.47 -4.17 4.13; Cu(s) 0.77 -1.25 -1.00; Al(s) 2.09 0.72 0.18; Al(s) -2.27 -0.19 0.37; Al(s) -0.77 -2.52 0.51; Al(s) -0.16 2.43 0.04; Al(s) 1.57 -5.19 0.11"}}, "doubts": ["Some of these results are doubtful; see the notes after them."], "notes_on_the_results": {"doubts": ["Cu* moves distant atoms of the slab by up to 0.63 Å, so its energy may include a change of the face itself.", "On a rigid slab the saddle has no imaginary mode, so its lowest one is left out of the rates.", "The top moves an atom of the slab by 1.04 Å, so it doesn't simply lie on the face as that was cut."]}, "run_times": ["a search for a fragment's poses with the learned potential PET-MAD (109 atoms): 721 s on 16 vCPUs (AMD EPYC).", "a search for a step's saddles with the learned potential PET-MAD (109 atoms): 1,923 s on 16 vCPUs (AMD EPYC).", "rev-vdW-DF2 search for a saddle and its ends in our DFT code, with the learned potential PET-MAD choosing the steps, 2 runs (109 atoms): 571 to 3,095 s each on 32 vCPUs (AMD EPYC, Intel Xeon).", "rev-vdW-DF2 relaxation of a slab in our DFT code (88 atoms): 45 s on 16 vCPUs (AMD EPYC).", "rev-vdW-DF2 single point on a slab in our DFT code, with a search for lower electronic states, 3 runs (88 to 109 atoms): 29 to 264 s each on 16 vCPUs (AMD EPYC).", "r²SCAN+rVV10 single point on a slab in our DFT code, with a search for lower electronic states, 2 runs (88 to 109 atoms): 112 to 147 s each on 16 vCPUs (AMD EPYC).", "optB88-vdW single point on a slab in our DFT code, with a search for lower electronic states, 2 runs (88 to 109 atoms): 32 to 65 s each on 16 vCPUs (AMD EPYC).", "RPBE single point on a slab in our DFT code, with a search for lower electronic states, 2 runs (88 to 109 atoms): 34 to 130 s each on 16 vCPUs (AMD EPYC, Intel Xeon).", "searches for saddles and their ends with a learned potential, and not DFT (109 atoms): 9 s on one shared H100.", "rev-vdW-DF2 force constants of an adsorbate by finite differences in our DFT code, 4 runs (109 atoms): 714 to 815 s each on 16 vCPUs (AMD EPYC)."]}